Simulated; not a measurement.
{"formula": "La8IrGa2", "space_group": "C2/m", "property": "Mössbauer parameters", "of": {"nucleus": "193Ir"}, "method": {"name": "r²SCAN", "program": "dft", "known_error": "These runs use's own PAW data, which differ from the ground state's."}, "notes": ["Spin–orbit coupling is left out, which can move the gradients at and beside Ir. In our tests it moved some heavy elements' by next to nothing, and Bi's in Bi₂Se₃ by over half."], "values": {"sites": {"Ir": {"isomer_shift_mm_per_s": 2.63, "quadrupole_splitting_mm_per_s": -1.54, "Vzz_1e21_V_per_m2": -9.98, "asymmetry": 0.03, "Vzz_axis": "along a (towards a neighbouring La)"}}}, "structure": {"cell": {"a": 19.383, "b": 5.178, "c": 6.898, "beta": 105.43}, "sites": [["La", "4i", 0.0899, 0, 0.4325], ["La", "4i", 0.1557, 0, 0.9597], ["La", "4i", 0.2854, 0, 0.7126], ["La", "4i", 0.4804, 0, 0.2042], ["Ir", "2a", 0, 0, 0], ["Ga", "4i", 0.3193, 0, 0.2828]], "relaxed_in": "r²SCAN", "starting_structure": "a calculated one from the Alexandria database"}, "ground_state": {"method": "r²SCAN", "program": "dft", "energy_above_hull_meV_per_atom": 38, "magnetic_order": "none"}, "notes_on_the_results": {"notes": ["The parameters are for atoms at rest. Velocities are for the γ ray of 73 keV. The splitting has the sign of eQVzz, for the ground level's tabulated quadrupole moment Q of +751 mb (Stone, IAEA, INDC(NDS)-0833, 2021).", "By Löwdin's projections in the DFT code, Ir's d orbitals hold 8.03 electrons, and dxy + dx²−y² − (dxz + dyz)/2 − dz² is +0.03, with z along the axis of Vzz. These counts move charge from anions to cations, so they compare only between sites with like neighbours, and to about 0.03 electron. A positive imbalance makes Vzz more positive, but uneven p orbitals, which aren't counted, often outweigh it.", "The isomer shift is against Ir metal, from the density at the nucleus by a straight line that is fitted to the measured shifts of 7 sites. So few sites make the known error itself unsure, and five of them are complex ions, which we calculated in salts of our own choice."]}, "run_times": {"this_property": ["r²SCAN single point with electric field gradients (11 atoms, 576 k-points): 1.9 min on 4 vCPUs (Intel Xeon).", "r²SCAN single point with electric field gradients on a coarser k-mesh as a check (11 atoms, 280 k-points): 1.8 min on 4 vCPUs (Intel Xeon).", "r²SCAN single point (11 atoms, 280 k-points): 24 s on 16 vCPUs (AMD EPYC).", "Together these used 21 vCPU-minutes."]}}